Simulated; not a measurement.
{"formula": "HfPd6In5", "space_group": "Cmmm", "property": "relaxed structure and formation energy", "method": {"name": "r²SCAN", "program": "dft", "known_error": "On alloys and other crystals with few anions or none in our tests, it missed measured formation enthalpies by 0.05 eV per atom and volumes by 1.5% on average. Its competing phases and elements may have used any of our builds. Put on one zero, their energies agreed within 0.13 meV per atom in nine of ten, but about one magnetic run in fifty ended in another state."}, "notes": ["A learned potential took the relaxation's first steps, and DFT finished it. No distortion of lower symmetry was looked for, except any that an order of spins or orbitals brings, so the crystal may be unstable against one.", "The values with spin–orbit coupling rest on a further run, with no atom moved. All the others leave it out.", "The hull is built from a list of measured and predicted phases of these elements, in the same method. Most of those were relaxed by a learned potential and then loosely by DFT, which in a few left the potential's cell as it was.", "In our tests the cohesive energies of 22 transition metals missed by 0.4 eV per atom on average, and a compound carries its elements' errors in proportion.", "The states at the Fermi level are averaged over about 0.1 eV.", "A label such as Pd1 counts that element's sites, in the structure's order.", "The formation energy is relative to hcp Hf, fcc Pd (ferromagnetic in r²SCAN, unlike the real metal; the moments lower that metal by about 10 meV per Pd atom) and tetragonal In.", "Our list of phases has no other structure of this formula, so none was compared."], "structure": {"cell": {"a": 4.633, "b": 13.815, "c": 6.577}, "sites": [["Hf", "2a", 0, 0, 0], ["Pd", "4l", 0, 0.5, 0.2384], ["Pd", "8n", 0, 0.1641, 0.2479], ["In", "2d", 0, 0, 0.5], ["In", "4i", 0, 0.3324, 0], ["In", "4j", 0, 0.3357, 0.5]], "relaxed_in": "r²SCAN", "before_relaxation": {"source": "a calculated one from the Alexandria database", "space_group": "Cmmm", "cell": {"a": 4.669, "b": 13.931, "c": 6.648}, "sites": [["Hf", "2a", 0, 0, 0], ["Pd", "4l", 0, 0.5, 0.2378], ["Pd", "8n", 0, 0.1631, 0.2466], ["In", "2d", 0, 0, 0.5], ["In", "4i", 0, 0.3323, 0], ["In", "4j", 0, 0.3353, 0.5]]}}, "values": {"formation_energy_eV_per_atom": -0.617, "energy_above_hull_meV_per_atom": 37, "cohesive_energy_eV_per_atom": 4.2, "band_gap_eV": 0.0, "states_at_fermi_level_per_eV_per_atom": 0.32, "unenhanced_sommerfeld_coefficient_mJ_per_K2_per_mol_of_atoms": 0.75, "density_g_per_cm3": 10.98, "volume_Å3_per_atom": 17.54, "magnetic_order": "none", "formation_energy_with_spin_orbit_eV_per_atom": -0.615, "band_gap_with_spin_orbit_eV": 0.0, "states_at_fermi_level_with_spin_orbit_per_eV_per_atom": 0.32, "dimensions_of_bonding": 3, "is_polar": false, "nearest_neighbours_Å": {"Hf–Pd": 2.79, "Pd–In": 2.8}, "neighbours": {"Hf": "8 Pd (4 at 2.79 and 4 at 2.80 Å) and 6 In (4 at 3.28 and 2 at 3.29 Å)", "Pd1": "6 In (2 at 2.80, 2 at 2.85 and 2 at 2.89 Å), 2 Hf at 2.80 Å and 5 Pd (1 at 3.14 and 4 at 3.24 Å)", "Pd2": "1 Hf at 2.79 Å, 7 In at 2.81 to 2.89 Å and 6 Pd (2 at 3.24, 1 at 3.26 and 3 at 3.32 Å)", "In1": "8 Pd (4 at 2.81 and 4 at 2.89 Å), 4 In at 3.24 Å and 2 Hf at 3.29 Å", "In2": "8 Pd (2 at 2.80, 4 at 2.83 and 2 at 2.84 Å), 4 In (2 at 3.25 and 2 at 3.29 Å) and 2 Hf at 3.28 Å", "In3": "8 Pd (6 at 2.85 and 2 at 2.89 Å) and 6 In (2 at 3.24, 2 at 3.29 and 2 at 3.31 Å)"}, "lowest_mixture_of_other_formulas": [{"formula": "Pd2In3", "space_group": "P-3m1", "share_of_atoms": 0.667, "formation_energy_eV_per_atom": -0.556, "structure_is_from": "the Materials Project"}, {"formula": "HfPd3", "space_group": "P6_3/mmc", "share_of_atoms": 0.267, "formation_energy_eV_per_atom": -0.881, "structure_is_from": "the Materials Project"}, {"formula": "Pd2HfIn", "space_group": "Fm-3m", "share_of_atoms": 0.067, "formation_energy_eV_per_atom": -0.733, "structure_is_from": "the Materials Project"}], "energy_above_that_mixture_meV_per_atom": 37}, "notes_on_the_results": {"notes": ["No lower state came from starting with parallel spins."]}, "run_times": {"relaxation_and_ground_state": ["The learned potential PET-MAD, first guess at the structure, which DFT may not use (12 atoms): 11 s on 4 vCPUs (AMD EPYC).", "r²SCAN single point, 4 runs (12 atoms): from 14 s (160 k-points, light settings) to 33 s (160 k-points, spin-polarised, light settings) on 4 vCPUs (Intel Xeon), summing to 92 s.", "r²SCAN single point (12 atoms, 432 k-points): 15 s on 16 vCPUs (AMD EPYC).", "r²SCAN relaxation (12 atoms, 200 k-points, 5 steps): 8 s on 16 vCPUs (Intel Xeon).", "r²SCAN single point with band energies (12 atoms, 192 k-points, bands at 188 k-points): 18 s on 16 vCPUs (AMD EPYC).", "r²SCAN single point with density of states (12 atoms, 135 k-points, 1,080-point k-mesh for the density of states): 14 s on 16 vCPUs (Intel Xeon).", "r²SCAN+SOC single point with density of states (12 atoms, 135 k-points, 1,080-point k-mesh for the density of states): 41 s on 16 vCPUs (AMD EPYC).", "Together these used 32 vCPU-minutes."]}}